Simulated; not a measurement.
{"formula": "Pd13Ag3", "space_group": "Amm2", "property": "orbital make-up of the electronic states", "method": {"name": "r²SCAN, with Löwdin's projections of the states", "program": "our DFT code", "known_error": "In our tests on 61 crystals, our DFT code and VASP agreed within 0.05 eV on a centre and 1 point on a share nine times in ten, but another choice of orbitals often changes a share by 10 to 60% of itself, and typically moves a centre by 0.1 eV, or by 0.3 for an early metal's d and 0.7 for a metal's p."}, "notes": ["Our DFT code projects the states on free atoms' orbitals, made orthogonal by Löwdin's method, and our own script averages over energy, so counts and shares are approximate.", "A shell's centre is the mean energy of the middle 80% of its filled states, over all its element's atoms, and its marks are the means around their 10% and 90% points. Its count includes its share of the bonds, so a formally empty shell has one too.", "Energies are from the Fermi level, and states are counted down to −12 eV. A shell may have gaps between its marks, so its centre is a mean and needn't be a level. Weight in a distant band can pull a mark far out, and the centre too.", "Densities of states are of both spins, and are converged to about 5%, except beside narrow peaks and in dips. Those at the Fermi level are averaged over about 0.1 eV, so beside a steep edge they take in its tail.", "The rest of the states lies in shells that aren't named, such as most elements' outer s, or in no orbital, as between the atoms. Most metals' empty p shells aren't projected on, so their neighbours' counts and shares take in part of that weight."], "caution": "The crystal's structure or ground state is in some doubt; see the notes after the results.", "values": {"filled_shells": {"Pd 4d": {"electrons_per_atom": 9.3, "centre_eV": -2.33, "lower_mark_eV": -4.5, "upper_mark_eV": -0.5}, "Ag 4d": {"electrons_per_atom": 9.8, "centre_eV": -4.19, "lower_mark_eV": -5.3, "upper_mark_eV": -1.9}}, "states_at_the_fermi_level_per_eV_per_atom": 1.21, "mean_states_per_eV_per_atom_in_ranges_from_the_fermi_level": {"−1.5 to 0 eV": 1.81, "−0.3 to 0 eV": 1.57, "0 to 0.3 eV": 0.84, "0 to 1.5 eV": 0.38}, "shares_at_the_fermi_level_percent": {"Pd 4d": 91, "Ag 4d": 2, "the rest": 7}, "states_at_the_fermi_level_per_eV_per_atom_of_its_element": {"Pd 4d": 1.35, "Ag 4d": 0.15}}, "structure": {"cell": {"a": 7.871, "b": 7.919, "c": 7.876}, "sites": [["Pd", "2a", 0, 0, -0.0006], ["Pd", "2a", 0, 0, 0.4962], ["Pd", "2b", 0.5, 0, 0], ["Pd", "4c", 0.2495, 0, 0.2486], ["Pd", "4d", 0, 0.2462, 0.2486], ["Pd", "4e", 0.5, 0.246, 0.2484], ["Pd", "8f", 0.2484, 0.2476, 0.9983], ["Ag", "2b", 0.5, 0, 0.499], ["Ag", "4c", 0.249, 0, 0.7479]], "relaxed_in": "r²SCAN", "starting_structure": "a calculated one from the Alexandria database"}, "ground_state": {"method": "r²SCAN", "program": "our DFT code", "energy_above_hull_meV_per_atom": 15, "magnetic_order": "ferromagnetic"}, "notes_on_the_results": {"notes": ["Within 1.5 eV of the Fermi level the density of states, per eV and atom and averaged over about 0.1 eV, is highest (2.04) at −0.40 eV. Within 1.5 eV of the Fermi level it is lowest (0.22) at +1.10 eV.", "The remaining notes are on the crystal's structure and ground state.", "DFT often gives a metal weak moments that the real one lacks, so this one's may not be real."]}, "run_times": {"this_property": ["Our DFT code, r²SCAN single point with density of states (16 atoms, 245 k-points, 1,296-point k-mesh for the density of states, spin-polarised): 8.0 min on 16 vCPUs (Intel Xeon)."]}}